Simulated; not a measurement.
{"series": "the band offsets of Al₀.₂₅Ga₀.₇₅As on GaAs(001) and of stacks of the same bonding, by the barrier's share of Al", "what_changes": "the barrier's share of Al", "about": "These values are gathered from the members' own records, and the series may have further members that aren't given here. A pair of members is compared in the methods that have both. The methods disagree on it if two put it in opposite orders, each by more than any stated margin, and it's otherwise too close to tell if one is within that margin. Signs are counted likewise. A percentage is null where the mean size is within the margin. Agreement between methods doesn't show that they're right.", "quantities": [{"quantity": "the barrier for holes at interface 1, in eV", "methods_and_checks": ["Plane-wave PAW DFT, with waves that fade out about a cutoff of 510 eV and end at 561, the one k-point (¼, ¼, ¼) and 0.01 eV of Gaussian smearing. The meta-GGA r²SCAN and the screened hybrid HSE06 each relaxed all the atoms, at a fixed lattice. A layer's band edges are calculated apart, in the same functional on a k-mesh, and lined up by the potential at its inner atoms. They are the bulk material's, and lack a thin layer's confinement, though a monolayer's are those of the lone sheet. A crystal's have r²SCAN's shift from spin–orbit coupling, which nothing else has, and a glass's lie in the tails of its bands. Against 7 measured valence offsets of heterojunctions, HSE06 was 0.12 eV off on average (23% of their size). That missed our marks, but beat predicting no change between like cases."], "members": [{"member": "25% (from GaAs into Al₀.₂₅Ga₀.₇₅As)", "HSE06": 0.14, "HISS": 0.15, "TASK": 0.16, "r²SCAN": 0.14}, {"member": "100% (from GaAs into AlAs)", "note": "This stack's HSE06 barrier for holes from GaAs into AlAs, as a mean over its interfaces, is 0.01 eV (3%) over the median of 4 laboratories' measurements.", "HSE06": 0.51, "HISS": 0.56, "TASK": 0.6, "r²SCAN": 0.51}], "agreement": {"margin": 0.05, "HISS against HSE06": {"on_each_member's_sign": {"agree": 2, "disagree": 0}, "on_each_pair's_order": {"agree": 1, "disagree": 0}, "mean_difference": 0.03, "mean_absolute_difference_as_percent_of_the_mean_size": 9.2, "mean_absolute_difference_in_changes_between_members_as_percent_of_their_mean_size": 10.8}, "TASK against HSE06": {"on_each_member's_sign": {"agree": 2, "disagree": 0}, "on_each_pair's_order": {"agree": 1, "disagree": 0}, "mean_difference": 0.055, "mean_absolute_difference_as_percent_of_the_mean_size": 16.9, "mean_absolute_difference_in_changes_between_members_as_percent_of_their_mean_size": 18.9}, "r²SCAN against HSE06": {"on_each_member's_sign": {"agree": 2, "disagree": 0}, "on_each_pair's_order": {"agree": 1, "disagree": 0}, "mean_difference": 0.0, "mean_absolute_difference_as_percent_of_the_mean_size": 0.0, "mean_absolute_difference_in_changes_between_members_as_percent_of_their_mean_size": 0.0}}}, {"quantity": "the barrier for electrons at interface 1, in eV", "methods_and_checks": ["Plane-wave PAW DFT, with waves that fade out about a cutoff of 510 eV and end at 561, the one k-point (¼, ¼, ¼) and 0.01 eV of Gaussian smearing. The meta-GGA r²SCAN and the screened hybrid HSE06 each relaxed all the atoms, at a fixed lattice. A layer's band edges are calculated apart, in the same functional on a k-mesh, and lined up by the potential at its inner atoms. They are the bulk material's, and lack a thin layer's confinement, though a monolayer's are those of the lone sheet. A crystal's have r²SCAN's shift from spin–orbit coupling, which nothing else has, and a glass's lie in the tails of its bands. Against 7 measured valence offsets of heterojunctions, HSE06 was 0.12 eV off on average (23% of their size). That missed our marks, but beat predicting no change between like cases."], "members": [{"member": "25% (from GaAs into Al₀.₂₅Ga₀.₇₅As)", "HSE06": 0.19, "HISS": 0.18, "TASK": 0.2, "r²SCAN": 0.21}, {"member": "100% (from GaAs into AlAs)", "HSE06": 0.22, "HISS": 0.1, "TASK": 0.19, "r²SCAN": 0.34}], "agreement": {"margin": 0.05, "HISS against HSE06": {"on_each_member's_sign": {"agree": 2, "disagree": 0}, "on_each_pair's_order": {"agree": 0, "disagree": 0, "too_close_to_tell": 1}, "mean_difference": -0.065, "mean_absolute_difference_as_percent_of_the_mean_size": 31.7, "mean_absolute_difference_in_changes_between_members_as_percent_of_their_mean_size": null}, "TASK against HSE06": {"on_each_member's_sign": {"agree": 2, "disagree": 0}, "on_each_pair's_order": {"agree": 0, "disagree": 0, "too_close_to_tell": 1}, "mean_difference": -0.01, "mean_absolute_difference_as_percent_of_the_mean_size": 9.8, "mean_absolute_difference_in_changes_between_members_as_percent_of_their_mean_size": null}, "r²SCAN against HSE06": {"on_each_member's_sign": {"agree": 2, "disagree": 0}, "on_each_pair's_order": {"agree": 0, "disagree": 0, "too_close_to_tell": 1}, "mean_difference": 0.07, "mean_absolute_difference_as_percent_of_the_mean_size": 34.1, "mean_absolute_difference_in_changes_between_members_as_percent_of_their_mean_size": null}}}, {"quantity": "the barrier for holes at interface 2, in eV", "methods_and_checks": ["Plane-wave PAW DFT, with waves that fade out about a cutoff of 510 eV and end at 561, the one k-point (¼, ¼, ¼) and 0.01 eV of Gaussian smearing. The meta-GGA r²SCAN and the screened hybrid HSE06 each relaxed all the atoms, at a fixed lattice. A layer's band edges are calculated apart, in the same functional on a k-mesh, and lined up by the potential at its inner atoms. They are the bulk material's, and lack a thin layer's confinement, though a monolayer's are those of the lone sheet. A crystal's have r²SCAN's shift from spin–orbit coupling, which nothing else has, and a glass's lie in the tails of its bands. Against 7 measured valence offsets of heterojunctions, HSE06 was 0.12 eV off on average (23% of their size). That missed our marks, but beat predicting no change between like cases."], "members": [{"member": "25% (from GaAs into Al₀.₂₅Ga₀.₇₅As)", "HSE06": 0.14, "HISS": 0.15, "TASK": 0.16, "r²SCAN": 0.14}, {"member": "100% (from GaAs into AlAs)", "note": "This stack's HSE06 barrier for holes from GaAs into AlAs, as a mean over its interfaces, is 0.01 eV (3%) over the median of 4 laboratories' measurements.", "HSE06": 0.52, "HISS": 0.56, "TASK": 0.61, "r²SCAN": 0.52}], "agreement": {"margin": 0.05, "HISS against HSE06": {"on_each_member's_sign": {"agree": 2, "disagree": 0}, "on_each_pair's_order": {"agree": 1, "disagree": 0}, "mean_difference": 0.025, "mean_absolute_difference_as_percent_of_the_mean_size": 7.6, "mean_absolute_difference_in_changes_between_members_as_percent_of_their_mean_size": 7.9}, "TASK against HSE06": {"on_each_member's_sign": {"agree": 2, "disagree": 0}, "on_each_pair's_order": {"agree": 1, "disagree": 0}, "mean_difference": 0.055, "mean_absolute_difference_as_percent_of_the_mean_size": 16.7, "mean_absolute_difference_in_changes_between_members_as_percent_of_their_mean_size": 18.4}, "r²SCAN against HSE06": {"on_each_member's_sign": {"agree": 2, "disagree": 0}, "on_each_pair's_order": {"agree": 1, "disagree": 0}, "mean_difference": 0.0, "mean_absolute_difference_as_percent_of_the_mean_size": 0.0, "mean_absolute_difference_in_changes_between_members_as_percent_of_their_mean_size": 0.0}}}, {"quantity": "the barrier for electrons at interface 2, in eV", "methods_and_checks": ["Plane-wave PAW DFT, with waves that fade out about a cutoff of 510 eV and end at 561, the one k-point (¼, ¼, ¼) and 0.01 eV of Gaussian smearing. The meta-GGA r²SCAN and the screened hybrid HSE06 each relaxed all the atoms, at a fixed lattice. A layer's band edges are calculated apart, in the same functional on a k-mesh, and lined up by the potential at its inner atoms. They are the bulk material's, and lack a thin layer's confinement, though a monolayer's are those of the lone sheet. A crystal's have r²SCAN's shift from spin–orbit coupling, which nothing else has, and a glass's lie in the tails of its bands. Against 7 measured valence offsets of heterojunctions, HSE06 was 0.12 eV off on average (23% of their size). That missed our marks, but beat predicting no change between like cases."], "members": [{"member": "25% (from GaAs into Al₀.₂₅Ga₀.₇₅As)", "HSE06": 0.19, "HISS": 0.18, "TASK": 0.2, "r²SCAN": 0.21}, {"member": "100% (from GaAs into AlAs)", "HSE06": 0.21, "HISS": 0.09, "TASK": 0.18, "r²SCAN": 0.33}], "agreement": {"margin": 0.05, "HISS against HSE06": {"on_each_member's_sign": {"agree": 2, "disagree": 0}, "on_each_pair's_order": {"agree": 0, "disagree": 0, "too_close_to_tell": 1}, "mean_difference": -0.065, "mean_absolute_difference_as_percent_of_the_mean_size": 32.5, "mean_absolute_difference_in_changes_between_members_as_percent_of_their_mean_size": null}, "TASK against HSE06": {"on_each_member's_sign": {"agree": 2, "disagree": 0}, "on_each_pair's_order": {"agree": 0, "disagree": 0, "too_close_to_tell": 1}, "mean_difference": -0.01, "mean_absolute_difference_as_percent_of_the_mean_size": 10.0, "mean_absolute_difference_in_changes_between_members_as_percent_of_their_mean_size": null}, "r²SCAN against HSE06": {"on_each_member's_sign": {"agree": 2, "disagree": 0}, "on_each_pair's_order": {"agree": 0, "disagree": 0, "too_close_to_tell": 1}, "mean_difference": 0.07, "mean_absolute_difference_as_percent_of_the_mean_size": 35.0, "mean_absolute_difference_in_changes_between_members_as_percent_of_their_mean_size": null}}}]}